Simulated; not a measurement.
{"formula": "RbSrGaF6", "space_group": "P312", "property": "relaxed structure and formation energy", "method": {"name": "r²SCAN", "program": "dft", "known_error": "On oxides and halides in our tests, it missed measured formation enthalpies by 0.07 eV per atom and volumes by 1% on average. Its competing phases and elements may have used any of our builds. Put on one zero, their energies agreed within 0.13 meV per atom in nine of ten, but about one magnetic run in fifty ended in another state."}, "notes": ["A learned potential took the relaxation's first steps, and DFT finished it. No distortion of lower symmetry was looked for, except any that an order of spins or orbitals brings, so the crystal may be unstable against one.", "The hull is built from a list of measured and predicted phases of these elements, in the same method. Most of those were relaxed by a learned potential and then loosely by DFT, which in a few left the potential's cell as it was.", "The formation energy is relative to bcc Rb, fcc Sr (ferromagnetic in r²SCAN, unlike the real metal; the moments lower that metal by about 8 meV per Sr atom), α-Ga and F₂ molecules.", "Our list of phases has no other structure of this formula, so none was compared.", "The gap of a halide in r²SCAN is typically 25 to 35% too narrow, by our tests."], "structure": {"cell": {"a": 5.904, "c": 5.675}, "sites": [["Rb", "1a", 0, 0, 0], ["Sr", "1d", "1/3", "2/3", 0.5], ["Ga", "1f", "2/3", "1/3", 0.5], ["F", "6l", 0.406, 0.0624, 0.6901]], "relaxed_in": "r²SCAN", "before_relaxation": {"source": "a calculated one from the Alexandria database", "space_group": "P312", "cell": {"a": 5.989, "c": 5.68}, "sites": [["Rb", "1a", 0, 0, 0], ["Sr", "1d", "1/3", "2/3", 0.5], ["Ga", "1f", "2/3", "1/3", 0.5], ["F", "6l", 0.4064, 0.0599, 0.6926]]}}, "values": {"formation_energy_eV_per_atom": -3.359, "energy_above_hull_meV_per_atom": 72, "cohesive_energy_eV_per_atom": 4.54, "band_gap_eV": 6.75, "gap_is_direct": true, "least_direct_gap_eV": 6.75, "density_g_per_cm3": 3.46, "volume_Å3_per_atom": 19.03, "magnetic_order": "none", "dimensions_of_bonding": 3, "is_polar": false, "nearest_neighbours_Å": {"Ga–F": 1.9, "Sr–F": 2.41, "Rb–F": 2.84}, "neighbours": {"Rb": "6 F at 2.84 Å [RbF₆ octahedron, angles 86 to 104°]", "Sr": "6 F at 2.41 Å", "Ga": "6 F at 1.90 Å [GaF₆ octahedron]", "F": "1 Ga at 1.90 Å, 1 Sr at 2.41 Å and 1 Rb at 2.84 Å"}, "shortest_distances_of_other_pairs_Å": {"Sr–Ga": 3.41}, "lowest_mixture_of_other_formulas": [{"formula": "Rb2GaF5", "space_group": "Pnma", "share_of_atoms": 0.444, "formation_energy_eV_per_atom": -3.056, "structure_is_by_analogy": true}, {"formula": "SrGaF5", "space_group": "P2_1/c", "share_of_atoms": 0.389, "formation_energy_eV_per_atom": -3.512, "structure_is_by_analogy": true}, {"formula": "SrF2", "space_group": "Fm-3m", "share_of_atoms": 0.167, "formation_energy_eV_per_atom": -4.24, "structure_is_from": "the Materials Project"}], "energy_above_that_mixture_meV_per_atom": 72}, "notes_on_the_results": {"notes": ["Through its 6 F, Sr shares edges with 3 Ga. Through its 6 F, Ga shares edges with 3 Sr. That count leaves out Rb.", "No moments survive from a start with parallel spins.", "The band gap is direct, at Γ."]}, "run_times": {"relaxation_and_ground_state": ["The learned potential PET-MAD, first guess at the structure, which DFT may not use (9 atoms): 14 s on 4 vCPUs (AMD EPYC).", "r²SCAN single point, 2 runs (9 atoms): 8 s (4×4×4 k-mesh, spin-polarised) and 17 s (7×7×7 k-mesh) on 4 vCPUs.", "r²SCAN relaxation (9 atoms, 4×4×4 k-mesh, 6 steps): 13 s on 4 vCPUs (Intel Xeon).", "r²SCAN single point with band energies, 2 runs (9 atoms, 4×4×4 k-mesh): 8 s (bands at 3 k-points) and 11 s (bands at 66 k-points) on 4 vCPUs (Intel Xeon).", "Together these used 4.7 vCPU-minutes."]}}